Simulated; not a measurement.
{"formula": "MgB2", "space_group": "P6/mmm", "property": "a calculation that gave no result", "of": {"calculation": "a search for hops in a learned potential", "settings": {"ion": "B", "by": "interstitial"}}, "method": {"name": "a search for hops in a learned potential, for the crystal as relaxed in r²SCAN", "program": "UPET 0.3.1, and the DFT code"}, "caution": "Some of these results are doubtful; see the notes after them.", "structure": {"cell": {"a": 3.068, "c": 3.514}, "sites": [["Mg", "1a", 0, 0, 0], ["B", "2d", "1/3", "2/3", 0.5]], "relaxed_in": "r²SCAN", "starting_structure": "a measured one from the Crystallography Open Database"}, "ground_state": {"method": "r²SCAN", "program": "dft", "energy_above_hull_meV_per_atom": 0, "magnetic_order": "none"}, "notes_on_the_results": {"notes": ["No barrier is given for interstitial B, since the search in the learned potential failed to reach the saddle of a hop that may decide the barrier, and a second search, in PET-OMat, gave no sound path either. So DFT had no sound path to calculate. The search ran in the learned potential PET-MAD, in a supercell of 54 atoms that repeats every 8.8 Å, with the crystal's lattice held. The interstitial and its saddles were then relaxed again in a cell of 324 atoms (15.0 Å), whose energies are given. The interstitial is at (0.00, 0.00, 0.50), with 6 B at 1.76 Å and 2 Mg at 2.17 Å. Energies are counted from the interstitial's lowest form. The lowest hops are one of 4.66 Å along ⟨101⟩, with its saddle at 1.66 eV; one in which 2 atoms move together, by 3.54 and 1.77 Å, at 1.68 eV; one of 3.51 Å along c, at 1.69 eV; one in which 2 atoms move together, by 1.77 and 1.77 Å, at 2.10 eV. Of 8 candidate hops, 4 were followed to a saddle. As the potential relaxes them, without DFT, the hops that it followed to a saddle cross the crystal in all three directions at 1.66 eV, which is at best an upper limit. That figure doesn't count as a value. Halfway along, and roughly relaxed by the potential in the smaller cell, one hop whose saddle wasn't reached lies at 1.68 eV. The search broke down there, so that is no result. Its band had its highest image at 18.52 eV when given up, which is no result either. The search was then repeated with PET-OMat as the potential. As the potential relaxes them, without DFT, the hops that it followed to a saddle cross the crystal in all three directions at 1.96 eV, which is at best an upper limit. That figure doesn't count as a value. Halfway along, and roughly relaxed by the potential in the smaller cell, one hop whose saddle wasn't reached lies at 1.72 eV. The search broke down there, so that is no result. Its band had its highest image at 59.72 eV when given up, which is no result either. Every barrier, place, length and energy here, but the perfect crystal's, comes from structures that the learned potential relaxed and DFT didn't. Fixed settings of the search for hops, unless a run says otherwise: BFGS relaxes the defect's forms to 0.015 eV/Å or for 150 steps, whichever comes first. A band starts with 5 to 9 images between its ends, and has springs of 1 eV/Å² and the improved tangent. FIRE moves it to 0.3 eV/Å or for 25 steps, and then, with its top image climbing and looser limits for the others, to 0.04 eV/Å or for 80 steps. A band that passes a resting place is split there. A top image that hasn't settled is then moved on its own, by BFGS. A hop is given up if its ends relax to other places, if over 0.12 eV/Å is left on its top image, or if an atom jumps over 2.2 Å between images. In a larger cell BFGS relaxes each form and saddle to 0.01 eV/Å or for 110 steps, with a saddle kept from moving along its band. Any band still running 120 minutes into the search is stopped, and so is any relaxation at 180 minutes. Within one search, any second potential only recalculates the energies, with no atom moved, and its figures aren't given here.", "In hindsight, the atoms don't move in step in the hop whose moves are 3.54 and 1.77 Å, though they're said to move together. At the top of its path, at least one of them has under a third of the fastest one's pace, for the length of its move."]}, "run_times": {"this_calculation": ["The learned potential PET-MAD, relaxations and nudged elastic bands for an interstitial's hops (55 atoms, at least 4 paths, minima and saddles relaxed again with 325 atoms): 55 min on 16 vCPUs (AMD EPYC).", "The learned potential PET-OMat, relaxations and nudged elastic bands for an interstitial's hops (55 atoms, at least 5 paths, minima and saddles relaxed again with 325 atoms): 51 min on 16 vCPUs (AMD EPYC).", "Together these used 28 vCPU-hours."]}}